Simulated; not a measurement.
{"formula": "SnSO4", "space_group": "Pnma", "property": "surface energy and band edges", "of": {"face": "(1 0 1)", "termination": "half a plane of Sn, with 2 O at 0.58 Å beneath it as cut"}, "method": {"name": "r²SCAN+rVV10 on a slab, with HSE06 for the band edges that are marked so", "program": "dft", "known_error": "In our tests on ten faces, ionisation energies were on average 0.4 eV off in HSE06 and 0.8 in r²SCAN, and up to 1.1 and 1.7 too low (MgO), and seven faces' affinities 0.3 and 0.4 eV off on average, and up to 0.9 and 1.2; the surface energy is untested."}, "notes": ["Layers, chains or molecules can stay where the learned potential left them, with forces under the limit, so the outer atoms' moves are unsure.", "The cut leaves half of one plane on each side, and a face that ends in a whole plane can have very different values.", "The cut breaks 3.3 Sn–O (2.24 Å) bonds per nm², for the two new faces together.", "The slab is bare and stoichiometric. A learned potential (PET-OMat) chose its cut and starting positions, from which r²SCAN+rVV10 relaxed it, with its middle held. A reconstruction may have been missed.", "The values leave out spin–orbit coupling.", "The remaining notes are on the crystal's structure and ground state.", "The gap in r²SCAN+rVV10 is typically 20 to 30% too narrow, by our tests."], "values": {"surface_energy_J_per_m2": 0.33, "ionisation_energy_eV": 6.67, "electron_affinity_eV": 2.21, "ionisation_energy_hse06_eV": 7.1, "electron_affinity_hse06_eV": 1.83, "gap_at_face_eV": 4.46, "tensile_surface_stress_averaged_over_directions_N_per_m": -0.2, "outer_atoms_move_out_from_slab_middle_A": {"Sn": -0.68}}, "structure": {"cell": {"a": 8.75, "b": 5.339, "c": 7.093}, "sites": [["Sn", "4c", 0.2153, 0.25, 0.2167], ["S", "4c", 0.0775, 0.25, 0.6767], ["O", "4c", 0.2014, 0.25, 0.5317], ["O", "4c", 0.4244, 0.25, 0.9036], ["O", "8d", 0.1002, 0.0229, 0.7963]], "relaxed_in": "r²SCAN+rVV10", "starting_structure": "a calculated one from the Materials Project", "slab": {"atoms": 72, "thickness_A": 16.5, "surface_cell": {"a": 5.34, "b": 11.26, "gamma": 90.0}}}, "ground_state": {"method": "r²SCAN+rVV10", "program": "dft", "energy_above_hull_meV_per_atom": 54, "magnetic_order": "none"}, "notes_on_the_results": {"notes": ["The remaining notes are on the crystal's structure and ground state.", "The crystal's relaxation began in space group P2_1/c with 24 atoms in the primitive cell, and ended within 0.03 Å of the higher symmetry of space group Pnma."]}, "run_times": {"this_property": ["The learned potential PET-OMat, first guess at the structure, which DFT may not use (24 atoms): 8 s on 4 vCPUs (Intel Xeon).", "The learned potential PET-OMat, screening and relaxations of candidate slabs, 4 runs: from 2.9 min (at most 128 atoms, 1 face) to 13 min (at most 128 atoms, 12 faces) on 16 vCPUs (AMD EPYC), summing to 27 min.", "r²SCAN+rVV10 relaxation in a fixed cell, 8 runs (cell with vacuum): from 25 s (48 atoms, 6 k-points, 6 steps) to 63 s (72 atoms, 6 k-points, 11 steps) on 16 vCPUs (AMD EPYC), summing to 5.0 min.", "r²SCAN+rVV10 single point, 13 runs: from 8 s (24 atoms, 48 k-points) to 33 s (72 atoms, 12 k-points, cell with vacuum) on 16 vCPUs (AMD EPYC), summing to 4.3 min.", "r²SCAN+rVV10 single point, 2 runs (24 atoms): 14 s (36 k-points) and 17 s (40 k-points) on 4 vCPUs (AMD EPYC).", "r²SCAN+rVV10 single point with band energies, 4 runs (72 atoms, cell with vacuum): from 52 s (12 k-points, bands at 29 k-points) to 67 s (12 k-points, bands at 22 k-points) on 16 vCPUs (AMD EPYC), summing to 4.0 min.", "r²SCAN+rVV10 single point with band energies (24 atoms, 24 k-points, bands at 1 k-point): 12 s on 4 vCPUs (AMD EPYC).", "HSE06 single point with band energies (24 atoms, 24 k-points, bands at 2 k-points): 33 s on 16 vCPUs (AMD EPYC).", "HSE06 single point, 4 runs (48 atoms, 6 k-points, cell with vacuum): 52 to 90 s each on 16 vCPUs (AMD EPYC), summing to 4.9 min.", "Together these used 12 vCPU-hours.", "These runs were for 4 cuts of its faces together."]}}